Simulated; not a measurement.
{"formula": "SrMoO4", "space_group": "I4_1/a", "property": "electric field gradients and quadrupole couplings", "method": {"name": "r²SCAN", "program": "dft", "known_error": "In our tests on 74 crystals, 83 quadrupole couplings of various elements lay typically 10% from the measured ones, and within 25% four times in five, though small ones can be far off."}, "notes": ["The gradients are for atoms at rest. Vzz is the tensor's principal value of largest size. A coupling is the size of eQVzz/h, for the isotope's tabulated quadrupole moment Q (Stone, IAEA, INDC(NDS)-0833, 2021).", "The remaining notes are on the crystal's structure and ground state.", "In a wide-gap oxide of Ti, V, Nb, Ta, Mo or W, the gap in r²SCAN is typically 0 to 15% below the measured edge of absorption, by our tests."], "caution": "The crystal's structure or ground state is in some doubt; see the notes after the results.", "structure": {"origin_choice": 2, "cell": {"a": 5.411, "c": 11.987}, "sites": [["Sr", "4a", 0, 0.25, 0.125], ["Mo", "4b", 0, 0.25, 0.625], ["O", "16f", 0.138, 0.0137, 0.7065]], "relaxed_in": "r²SCAN", "starting_structure": "a measured one from the Crystallography Open Database"}, "values": {"sites": {"Sr": {"Vzz_1e21_V_per_m2": -3.03, "asymmetry": 0.0, "isotope": "87Sr", "quadrupole_coupling_size_MHz": 22.4, "highest_NQR_line_MHz": 3.73}, "Mo": {"Vzz_1e21_V_per_m2": 5.08, "asymmetry": 0.0, "isotope": "95Mo", "quadrupole_coupling_size_MHz": 2.7, "highest_NQR_line_MHz": 0.811}, "O": {"Vzz_1e21_V_per_m2": 2.48, "asymmetry": 0.41, "Vzz_axis": "towards a neighbouring Mo", "isotope": "17O", "quadrupole_coupling_size_MHz": 1.54, "highest_NQR_line_MHz": 0.447}}}, "measured": ["The measured quadrupole coupling of its Sr atoms is 22.8 MHz, for ⁸⁷Sr, by nuclear magnetic resonance, on a powder (Faucher, thesis, 2016)."], "ground_state": {"method": "r²SCAN", "program": "dft", "energy_above_hull_meV_per_atom": 0, "magnetic_order": "none"}, "notes_on_the_results": {"notes": ["By Löwdin's projections, O's p orbital along the axis of Vzz holds 1.54 electrons, and the two across it 1.65 each on average. These counts move charge from anions to cations, so they compare only between sites with like neighbours, and to about 0.03 electron. So small an imbalance says little about the gradient.", "The remaining notes are on the crystal's structure and ground state.", "Learned potentials relaxed some other structures of this formula and put them higher, and DFT didn't calculate them, so one may still be lower."]}, "run_times": {"this_property": ["r²SCAN single point with electric field gradients (12 atoms, 200 k-points): 4 s on 4 vCPUs (AMD EPYC).", "r²SCAN single point (12 atoms, 200 k-points): 6 s on 4 vCPUs (AMD EPYC).", "Together these used 40 vCPU-seconds."]}}